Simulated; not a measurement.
{"reaction": "AlCl2(NEtMe) → AlHCl2 + MeN=CHMe", "what": "β-Hydride elimination from NEtMe in dichloro(ethylmethylamido)aluminium, in the gas", "ligands": {"NEtMe": "ethylmethylamido"}, "about": "Each species is calculated as one uncharged molecule in vacuum, in its lowest form found, whatever its form in a real solid, liquid or vapour. Molecules are chosen to fill series, and some have never been made.", "series": ["β-Hydride elimination from NEtMe in MCl2(NEtMe), in the gas", "β-Hydride elimination from X in AlCl2X, in the gas", "β-Hydride elimination from NEtMe in Al(NEtMe)Z2, in the gas"], "method": {"program": "The DFT code, in Gaussian basis sets, with all electrons and scalar relativity (X2C).", "structures": "Shapes, conformers and spins were searched with the learned potential OrbMol-v2. The lowest few of each spin were then relaxed in PBE0-D3(BJ), which also gave the harmonic vibrations. That used x2c-TZVPPall on C and H, and the energies' basis on other atoms.", "energies": "Single points on those structures, each with a search for lower electronic states, in x2c-TZVPPall (quadruple zeta from K on) with added diffuse functions, and with no counterpoise correction. Open shells are unrestricted, and so is a singlet where that lowers it. Each species has the spin that is lowest in ωB97M-V, which is the main method. ωB97M(2) is a double hybrid.", "CCSD(T)": "On restricted Hartree–Fock orbitals, in x2c-TZVPPall, plus MP2's change on going to x2c-QZVPPall with added diffuse functions. Hf to Hg instead have cc-pwCVTZ-PP and cc-pwCVQZ-PP, with core potentials. The valence is correlated, with any shells just under it, and the rest is frozen. It isn't extrapolated to a complete basis.", "thermal_terms": "An ideal gas at 1 bar, of rigid rotors with PBE0-D3(BJ)'s unscaled harmonic vibrations. The entropy of modes under about 100 cm⁻¹ is damped by Grimme's formula. Only one conformer counts, so entropies and free energies of floppy molecules are rough. All the methods share these terms, and the spin–orbit shift.", "charges_and_bond_orders": "Intrinsic charges and spin populations come from the DFT code's own form of intrinsic atomic orbitals, and bond orders are Wiberg–Mayer indices in similar orbitals.", "spin_orbit_coupling": "Only degenerate radicals' first-order lowering is counted, from their PBE0 orbitals, or for a free atom from the DFT code's built-in PBE atom."}, "check_against_measurements": "This kind of step is unchecked, as the check had no such case. On 16 measured enthalpies of reductive elimination (of H2, CH4, SiH4 or a halogen, mostly from groups 13 and 14), ωB97M-V is off by a mean of 11 kJ/mol (3.7%), and passes the marks that were set beforehand.", "check_of_the_search": "Of 139 random reactions that were searched again, with 2.5 times the effort and other random starts, 0 of 263 species and 2 of 32 saddles came out over 4 kJ/mol lower. The largest fall in a barrier was 41 kJ/mol (13%). The reaction enthalpies moved by a mean of 0.1 kJ/mol (0.04%). That leaves out 1 whose repeat hadn't ended.", "products_less_reactants": {"enthalpy_at_298_K_kJ_per_mol": {"ωB97M-V": 162.9, "PBE0-D3(BJ)": 169.9, "r²SCAN-D4": 165.1, "ωB97M(2)": 164.0, "CCSD(T)": 163.7}, "agreement": "The 5 values agree on its sign. They span 7 kJ/mol, or 4% of ωB97M-V's.", "its_parts_kJ_per_mol": {"ωB97M-V electronic energy": 183.4, "spin–orbit shift": 0.0, "PBE0-D3(BJ) zero-point energy": -21.8, "heating to 298 K": 1.3}, "PBE0-D3(BJ)_entropy_at_298_K_J_per_mol_K": 166, "ωB97M-V_Gibbs_energy_at_1_bar_kJ_per_mol": {"298 K": 113, "500 K": 78, "700 K": 42}, "D3(BJ)_dispersion's_part_of_PBE0's_value_kJ_per_mol": 13.8}, "barrier": {"path": "One step, in the reactant's spin, in which a hydrogen moves from the ligand's β carbon to the centre, through a four-membered ring. No other mechanism was searched, and one may be faster.", "search": "It's the lowest found in 16 tries with the learned potential OrbMol-v2, refined in PBE0-D3(BJ). Only the potential's own saddle, which lies close by, was followed downhill to both sides.", "check_against_measurements": "This reaction counts as unchecked, as the check had too few cases like it. A check on 9 measured activation energies (of β-hydride elimination from alkyls of B, Al and Ga, and of the decay of SiH4, Si2H6 and GeH4) missed its marks, as only 5 gave a saddle in PBE0. With ωB97M-V added for such saddles, 9 of the same cases give one, and ωB97M-V is off by a mean of 10 kJ/mol (6.3%), and most on Si2H6, whose saddle lies under its products. Its changes between like molecules are 83% off, and too few are clear for a verdict.", "notes": ["In enthalpy the saddle lies below the separate products, so parting those takes more than this barrier."], "from_the_separate_reactants_to_the_saddle_without_tunnelling": {"enthalpy_at_298_K_kJ_per_mol": {"ωB97M-V": 142.8, "PBE0-D3(BJ)": 134.9, "r²SCAN-D4": 124.4, "ωB97M(2)": 147.3, "CCSD(T)": 147.4}, "agreement": "The 5 values agree on its sign. They span 23 kJ/mol, or 16% of ωB97M-V's.", "its_parts_kJ_per_mol": {"ωB97M-V electronic energy": 158.5, "spin–orbit shift": 0.0, "PBE0-D3(BJ) zero-point energy": -14.3, "heating to 298 K": -1.4}, "PBE0-D3(BJ)_entropy_at_298_K_J_per_mol_K": -11, "ωB97M-V_Gibbs_energy_at_1_bar_kJ_per_mol": {"298 K": 146, "500 K": 148, "700 K": 149}, "D3(BJ)_dispersion's_part_of_PBE0's_value_kJ_per_mol": -2.1}, "saddle_in_PBE0-D3(BJ)": {"imaginary_wavenumber_cm⁻¹": 647, "breaking": [{"bond": "C–H", "length_Å": 1.686, "order": 0.31}, {"bond": "Al–N", "length_Å": 1.899, "order": 0.48}], "forming": [{"bond": "Al–H", "length_Å": 1.705, "order": 0.44}], "moving_hydrogen's_intrinsic_charge_e": -0.19, "centre's_intrinsic_charge_e": 1.0, "atoms_Å": "Al 0.000 0.000 0.000; Cl -1.695 -0.784 -0.959; Cl -0.145 1.718 1.195; C 2.891 -1.983 -0.180; C 2.101 -0.724 -0.085; N 1.525 -0.102 -1.126; C 1.428 -0.821 -2.386; H 2.395 -2.736 -0.789; H 3.091 -2.387 0.810; H 3.848 -1.740 -0.652; H 2.385 -0.065 0.734; H 0.804 -1.229 0.867; H 0.852 -1.752 -2.313; H 2.421 -1.059 -2.775; H 0.925 -0.182 -3.108"}}, "rates": {"method": "Transition-state theory for this one path, with no tunnelling or recrossing. It's capped where the step or its reverse would outrun the collisions of hard spheres 5 Å across. It's the forward rate alone, in the high-pressure limit, so a small molecule at a reactor's pressure can be far slower, and a surface far faster. The rates aren't checked against measurements, and an error of 10 kJ/mol changes one 8-fold at 300 °C. The methods share their entropies, whose error can be tenfold too, and isn't in the spread.", "200 °C": {"log10_of_the_rate_per_s": {"ωB97M-V": -3.3, "PBE0-D3(BJ)": -2.4, "r²SCAN-D4": -1.2, "ωB97M(2)": -3.8, "CCSD(T)": -3.8}, "spread_across_methods_in_powers_of_ten": 2.5, "in_ωB97M-V": {"set_by": "the saddle", "ΔH_kJ_per_mol": 143, "log10_of_the_prefactor_of_exp(−ΔH/RT)_per_s": 12.5}}, "300 °C": {"log10_of_the_rate_per_s": {"ωB97M-V": -0.4, "PBE0-D3(BJ)": 0.3, "r²SCAN-D4": 1.3, "ωB97M(2)": -0.8, "CCSD(T)": -0.8}, "spread_across_methods_in_powers_of_ten": 2.1, "in_ωB97M-V": {"set_by": "the saddle", "ΔH_kJ_per_mol": 142, "log10_of_the_prefactor_of_exp(−ΔH/RT)_per_s": 12.6}}, "400 °C": {"log10_of_the_rate_per_s": {"ωB97M-V": 1.6, "PBE0-D3(BJ)": 2.2, "r²SCAN-D4": 3.0, "ωB97M(2)": 1.3, "CCSD(T)": 1.3}, "spread_across_methods_in_powers_of_ten": 1.8, "in_ωB97M-V": {"set_by": "the saddle", "ΔH_kJ_per_mol": 142, "log10_of_the_prefactor_of_exp(−ΔH/RT)_per_s": 12.7}}}, "species": [{"species": "AlCl2(NEtMe)", "name": "dichloro(ethylmethylamido)aluminium", "formula": "C3H8AlCl2N", "spin": "singlet", "starts_relaxed": {"by the learned potential": 32, "by DFT, until clearly higher": 1}, "in_PBE0-D3(BJ)": {"bonds_to_the_centre": [{"ligand": "Cl", "count": 2, "distances_Å": {"Al–Cl": 2.085}, "bond_order": 0.94, "relaxed_force_constant_N_per_m": 265, "ligand's_intrinsic_charge_e": -0.37}, {"ligand": "NEtMe", "count": 1, "distances_Å": {"Al–N": 1.752}, "bond_order": 0.91, "relaxed_force_constant_N_per_m": 421, "ligand's_intrinsic_charge_e": -0.35}], "angles_degrees": {"Cl–Al–Cl": [119], "Cl–Al–N": [120]}, "centre's_charge_e": {"intrinsic": 1.08, "Bader": 2.4}, "dipole_moment_D": 2.38, "highest_filled_level_eV": -6.84, "orbital_gap_eV": 6.0, "zero_point_energy_kJ_per_mol": 300.5, "entropy_at_298_K_J_per_mol_K": 417, "strongest_harmonic_infrared_bands_[cm⁻¹,km/mol]": [[610, 177], [699, 56], [1051, 106], [1217, 84], [3000, 128]], "atoms_Å": "Al 0.000 0.000 0.000; Cl -1.113 1.007 -1.447; Cl 0.095 0.775 1.933; C 3.128 -2.164 0.328; C 1.629 -2.226 0.569; N 0.841 -1.484 -0.399; C 0.817 -2.075 -1.720; H 3.402 -2.584 -0.641; H 3.660 -2.730 1.095; H 3.479 -1.130 0.362; H 1.413 -1.839 1.568; H 1.300 -3.275 0.566; H 0.459 -3.112 -1.676; H 1.806 -2.085 -2.190; H 0.148 -1.519 -2.378"}}, {"species": "AlHCl2", "name": "dichlorohydridoaluminium", "formula": "HAlCl2", "spin": "singlet", "starts_relaxed": {"by the learned potential": 16, "by DFT, until clearly higher": 3}, "in_PBE0-D3(BJ)": {"bonds_to_the_centre": [{"ligand": "H", "count": 1, "distances_Å": {"Al–H": 1.561}, "bond_order": 0.88, "relaxed_force_constant_N_per_m": 231, "ligand's_intrinsic_charge_e": -0.23}, {"ligand": "Cl", "count": 2, "distances_Å": {"Al–Cl": 2.081}, "bond_order": 0.97, "relaxed_force_constant_N_per_m": 269, "ligand's_intrinsic_charge_e": -0.36}], "angles_degrees": {"Cl–Al–Cl": [118], "Cl–Al–H": [121]}, "centre's_charge_e": {"intrinsic": 0.96, "Bader": 2.33}, "dipole_moment_D": 1.05, "highest_filled_level_eV": -9.34, "orbital_gap_eV": 7.85, "zero_point_energy_kJ_per_mol": 25.9, "entropy_at_298_K_J_per_mol_K": 289, "strongest_harmonic_infrared_bands_[cm⁻¹,km/mol]": [[450, 102], [481, 42], [583, 36], [655, 290], [2009, 100]], "atoms_Å": "Al 0.000 0.000 0.000; H 0.319 0.929 -1.214; Cl 1.432 -0.376 1.463; Cl -1.868 -0.896 0.199"}}, {"species": "MeN=CHMe", "name": "N-methylethanimine", "formula": "C3H7N", "smiles": "CC=NC", "spin": "singlet"}], "run_times": ["search over shapes, conformers and spins, with the learned potential OrbMol-v2, 3 runs (4 to 15 atoms): 21 to 100 s each on 4 vCPUs (AMD EPYC).", "PBE0-D3(BJ) relaxations and vibrations, in the DFT code (15 atoms): 92 s on 8 vCPUs (AMD EPYC).", "single points in four functionals, with PBE0's charges and bond orders, in the DFT code, 2 runs (15 atoms): 61 to 75 s each on 8 vCPUs (AMD EPYC).", "PBE0-D3(BJ) relaxations and vibrations, in the DFT code, 2 runs (4 to 11 atoms): 15 to 48 s each on 4 vCPUs (AMD EPYC).", "single points in four functionals, with PBE0's charges and bond orders, in the DFT code, 2 runs (4 to 11 atoms): 25 to 34 s each on 4 vCPUs (AMD EPYC).", "CCSD(T) in a triple-zeta basis, and MP2 in a quadruple-zeta one, in the DFT code, 2 runs (15 atoms): 98 to 223 s each on 16 vCPUs (AMD EPYC, Intel Xeon).", "CCSD(T) in a triple-zeta basis, and MP2 in a quadruple-zeta one, in the DFT code (4 atoms): 13 s on 4 vCPUs (AMD EPYC).", "CCSD(T) in a triple-zeta basis, and MP2 in a quadruple-zeta one, in the DFT code (11 atoms): 12 s on 8 vCPUs (AMD EPYC).", "search for the saddle point, with the learned potential OrbMol-v2 (15 atoms): 210 s on 4 vCPUs (AMD EPYC).", "PBE0-D3(BJ) saddle search and vibrations, in the DFT code (15 atoms): 103 s on 8 vCPUs (AMD EPYC)."]}